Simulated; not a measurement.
{"formula": "Zr2MoAu", "space_group": "P4/mmm", "property": "relaxed structure and formation energy", "method": {"name": "r²SCAN", "program": "our DFT code", "known_error": "On alloys and other crystals with few anions or none in our tests, it missed measured formation enthalpies by 0.05 eV per atom and volumes by 1.5% on average. Its competing phases and elements may have used any of our builds. Put on one zero, their energies agreed within 0.13 meV per atom in nine of ten, but about one magnetic run in fifty ended in another state."}, "notes": ["A learned potential took the relaxation's first steps, and DFT finished it. No distortion of lower symmetry was looked for, except any that an order of spins or orbitals brings, so the crystal may be unstable against one.", "The values with spin–orbit coupling rest on a further run, with no atom moved. All the others leave it out. In our tests on six compounds, our DFT code and VASP differed by 0.01 eV per atom on average in the coupling's effect on the formation energy.", "The hull is built from a list of measured and predicted phases of these elements, in the same method. Most of those were relaxed by a learned potential and then loosely by DFT, which in a few left the potential's cell as it was.", "In our tests the cohesive energies of 22 transition metals missed by 0.4 eV per atom on average, and a compound carries its elements' errors in proportion.", "The states at the Fermi level are averaged over about 0.1 eV.", "The formation energy is relative to ω-Zr (lower in r²SCAN than its usual form), bcc Mo and fcc Au.", "Our list of phases has no other structure of this formula, so none was compared."], "structure": {"cell": {"a": 3.415, "c": 6.581}, "sites": [["Zr", "2g", 0, 0, 0.2353], ["Mo", "1c", 0.5, 0.5, 0], ["Au", "1d", 0.5, 0.5, 0.5]], "relaxed_in": "r²SCAN", "before_relaxation": {"source": "a calculated one from the Alexandria database", "space_group": "P4/mmm", "cell": {"a": 3.431, "c": 6.612}, "sites": [["Zr", "2g", 0, 0, 0.2358], ["Mo", "1c", 0.5, 0.5, 0], ["Au", "1d", 0.5, 0.5, 0.5]]}}, "values": {"formation_energy_eV_per_atom": -0.365, "energy_above_hull_meV_per_atom": 3, "cohesive_energy_eV_per_atom": 5.47, "band_gap_eV": 0.0, "states_at_fermi_level_per_eV_per_atom": 0.76, "unenhanced_sommerfeld_coefficient_mJ_per_K2_per_mol_of_atoms": 1.8, "density_g_per_cm3": 10.28, "volume_Å3_per_atom": 19.19, "magnetic_order": "none", "formation_energy_with_spin_orbit_eV_per_atom": -0.381, "band_gap_with_spin_orbit_eV": 0.0, "states_at_fermi_level_with_spin_orbit_per_eV_per_atom": 0.78, "dimensions_of_bonding": 3, "is_polar": false, "nearest_neighbours_Å": {"Zr–Mo": 2.87, "Zr–Au": 2.98}, "neighbours": {"Zr": "4 Mo at 2.87 Å, 4 Au at 2.98 Å and 6 Zr (1 at 3.10, 4 at 3.42 and 1 at 3.48 Å)", "Mo": "8 Zr at 2.87 Å and 2 Au at 3.29 Å", "Au": "8 Zr at 2.98 Å, 2 Mo at 3.29 Å and 4 Au at 3.42 Å"}, "shortest_distances_of_other_pairs_Å": {"Mo–Mo": 3.42}, "lowest_mixture_of_other_formulas": [{"formula": "Zr2Au", "space_group": "I4/mmm", "share_of_atoms": 0.375, "formation_energy_eV_per_atom": -0.452, "structure_is_from": "the Materials Project"}, {"formula": "ZrMo2", "space_group": "Fd-3m", "share_of_atoms": 0.375, "formation_energy_eV_per_atom": -0.13, "structure_is_from": "the Materials Project"}, {"formula": "ZrAu", "space_group": "P4/nmm", "share_of_atoms": 0.25, "formation_energy_eV_per_atom": -0.599, "structure_is_by_analogy": true}], "energy_above_that_mixture_meV_per_atom": 3}, "notes_on_the_results": {"notes": ["The relaxed crystal is itself among the listed phases, one from Alexandria.", "No lower state came from starting with parallel or opposed spins."]}, "run_times": {"relaxation_and_ground_state": ["The learned potential PET-MAD, first guess at the structure, which DFT may not use (4 atoms): 9 s on 4 vCPUs (AMD EPYC).", "Our DFT code, r²SCAN single point, 16 runs: from 4 s (4 atoms, 400 k-points, light settings) to 18 s (8 atoms, 200 k-points, spin-polarised, light settings) on 4 vCPUs (AMD EPYC), summing to 3.0 min.", "Our DFT code, r²SCAN relaxation (4 atoms, 486 k-points, 5 steps): 11 s on 4 vCPUs (AMD EPYC).", "Our DFT code, r²SCAN relaxation (4 atoms, 2,744 k-points, 4 steps): 11 s on 16 vCPUs (AMD EPYC).", "Our DFT code, r²SCAN single point with band energies (4 atoms, 576 k-points, bands at 270 k-points): 13 s on 4 vCPUs (AMD EPYC).", "Our DFT code, r²SCAN single point with density of states (4 atoms, 1,728 k-points): 12 s on 4 vCPUs (AMD EPYC).", "Our DFT code, r²SCAN+SOC single point with density of states (4 atoms, 1,728 k-points): 15 s on 16 vCPUs (AMD EPYC).", "Together these used 22 vCPU-minutes."]}}